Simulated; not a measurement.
{"formula": "MoIr", "space_group": "Pmma", "property": "Bader charges", "method": {"name": "r²SCAN, with Bader's analysis of the density", "program": "our DFT code", "known_error": "In our tests on over 100 crystals, our DFT code's and VASP's mean charges of an element differed by 0.01 e in the median, and by about 0.3 e at most, in perchlorates, where our DFT code's match a calculation with all the electrons."}, "notes": ["A Bader charge is not an oxidation state: in a salt it's usually smaller, and in an alloy it also counts how the atoms share the space.", "Our own script averages the atoms' charges, and gives any maximum of the density on a bond between two like atoms of a non-metal or metalloid to those atoms.", "Electrons between the atoms, as in an electride, count as an atom's unless the density has a maximum there.", "The values leave out spin–orbit coupling."], "structure": {"cell": {"a": 4.43, "b": 2.76, "c": 4.819}, "sites": [["Mo", "2e", 0.25, 0, 0.1707], ["Ir", "2f", 0.25, 0.5, 0.6756]], "relaxed_in": "r²SCAN", "starting_structure": "a measured one from the Crystallography Open Database"}, "values": {"mean_charges_e": {"Mo": 0.86, "Ir": -0.86}, "mean_basin_volumes_Å3": {"Mo": 12.6, "Ir": 16.9}}, "ground_state": {"method": "r²SCAN", "program": "our DFT code", "energy_above_hull_meV_per_atom": 0, "magnetic_order": "none"}, "run_times": {"this_property": ["Our DFT code, r²SCAN single point with Bader charges (4 atoms, 3,520 k-points): 30 s on 4 vCPUs (AMD EPYC)."]}}